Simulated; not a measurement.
{"formula": "YCu2Si2", "space_group": "P4/nmm", "property": "Bader charges", "method": {"name": "r²SCAN, with Bader's analysis of the density", "program": "our DFT code", "known_error": "In our tests on over 100 crystals, our DFT code's and VASP's mean charges of an element differed by 0.01 e in the median, and by about 0.3 e at most, in perchlorates, where our DFT code's match a calculation with all the electrons."}, "notes": ["Sites are numbered by element in the order of the structure's list, and are given only where an element's atoms differ by 0.05 e or more.", "A Bader charge is not an oxidation state: in a salt it's usually smaller, and in an alloy it also counts how the atoms share the space.", "Our own script averages the atoms' charges, and gives any maximum of the density on a bond between two like atoms of a non-metal or metalloid to those atoms.", "Electrons between the atoms, as in an electride, count as an atom's unless the density has a maximum there."], "caution": "The crystal's structure or ground state is in some doubt; see the notes after the results.", "structure": {"origin_choice": 2, "cell": {"a": 3.979, "c": 9.851}, "sites": [["Y", "2c", 0.25, 0.25, 0.2474], ["Cu", "2a", 0.75, 0.25, 0], ["Cu", "2c", 0.25, 0.25, 0.632], ["Si", "2b", 0.75, 0.25, 0.5], ["Si", "2c", 0.25, 0.25, 0.8685]], "relaxed_in": "r²SCAN", "starting_structure": "a calculated one from the Alexandria database"}, "values": {"mean_charges_e": {"Y": 1.72, "Cu": -0.53, "Si": -0.33}, "charges_of_unlike_sites_e": {"Cu1": -0.38, "Cu2": -0.68, "Si1": -0.16, "Si2": -0.5}, "mean_basin_volumes_Å3": {"Y": 14.9, "Cu": 14.5, "Si": 17.0}}, "ground_state": {"method": "r²SCAN", "program": "our DFT code", "energy_above_hull_meV_per_atom": 74, "magnetic_order": "none"}, "notes_on_the_results": {"notes": ["The remaining notes are on the crystal's structure and ground state.", "The crystal lies 74 meV per atom above another structure of this formula, one from the Materials Project in space group I4/mmm."]}, "run_times": {"this_property": ["Our DFT code, r²SCAN single point with Bader charges (10 atoms, 588 k-points): 52 s on 4 vCPUs (Intel Xeon)."]}}